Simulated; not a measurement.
{"material": "A free film of polar orthorhombic (Pca2₁) ZrO2 with (011) faces, 8 layers of cations thick, at +1.5% biaxial strain, with 1 × (OH⁻ added on the polarisation's positive face and H⁺ added on its negative one) in the cell", "series": ["A free film of polar orthorhombic (Pca2₁) ZrO2 with (011) faces, 8 layers of cations thick, with 1 × (OH⁻ added on the polarisation's positive face and H⁺ added on its negative one) in the cell. What changes is the strain.", "A free film of polar orthorhombic (Pca2₁) ZrO2 with (011) faces, 8 layers of cations thick, at +1.5% biaxial strain. What changes is what cancels the polarisation's bound charge.", "A free film of a compound in the phase polar orthorhombic (Pca2₁) with (011) faces, 8 layers of cations thick, at +1.5% biaxial strain, with 1 × (OH⁻ added on the polarisation's positive face and H⁺ added on its negative one) in the cell. What changes is the compound."], "method": "Plane-wave PAW DFT in VASP 6.6.1, with static nuclei and a 600 eV cutoff, on a neutral periodic film of Zr16O33H2 with 14 Å of vacuum and a dipole correction. It was cut from the crystal's r²SCAN+rVV10 structure (indexed on a cell of 5.273, 5.062 and 5.085 Å at 90.0°, 90.0° and 90.0°), with a face of 5.352 × 7.283 Å at 90.0°. Energies are on a 2×1 k-mesh that is shifted off Γ. Levels are on a 2×2 one with Γ, which can miss a band's edge, and so are HSE06's energies, as differences from r²SCAN+rVV10's. One-shot HSE06 is HSE06's energy and levels on r²SCAN+rVV10's orbitals, without self-consistency. There is no vibrational energy, substrate or electrode. The learned potential PET-MAD, with an electrostatic term of ours, relaxed 792 arrangements of a face on 1 cut of the crystal, with the inside held, and then 48 whole films. It also relaxed 5 starts made from the forms that like films take at another thickness or strain, in a smaller cell or in a like compound. With steps from PET-MAD, r²SCAN+rVV10 relaxed 4 structures, and this is the lowest that keeps the phase. The others ended +0.00, +0.03 and +0.16 eV from it. No larger cell was searched, and no other phase unless this film or a like one fell into it. Every atom was free, with no symmetry. The other functionals' values are single points on that structure and on its crystal's. By our own marks, a film keeps its phase if at most a twentieth of its middle layers' bonds break, as few are new, and as vectors they lie within 0.35 Å of the crystal's on average. A bond that moves by over 1.2 Å counts as broken.", "known_errors": ["We have no measured energy for this sort of ending.", "The crystals' ionisation energies in HSE06, one-shot or self-consistent, against 9 from photoemission on oxides and GaN: 7% off on average (our mark is 10%), and 3 are too large in size; the changes between them are 71% off (mark 50%), and 24 of 27 go the right way. This missed our marks.", "A search with twice the effort, from another seed, found a lower form, by over 0.02 J/m², in 3 of 34 films with an ending or moved ions that keep their phase. The largest gain was 0.09 J/m², or 8% of their mean surface energy.", "The records give the forms so found, but a film with no such start may have missed as much.", "With hydrogen on the faces, the levels depend on which of several nearly tied arrangements is lowest. In 33 of our first 94 watered films with several forms, those within 0.1 eV of each other differed by over 0.5 eV in the vacuum's step, and by up to 1.9 eV, or 30% of an ionisation energy.", "In PBEsol, Quantum ESPRESSO's energies for each area differ from VASP's by 1.1% on average, in 82 of our bare films.", "On average over the 319 of our bare ZrO2 films that had both, one-shot HSE06 differs from self-consistent HSE06 by 0.2% in the energy for each area, +0.05 eV (+0.6%) in the ionisation energy and +0.12 eV (+2.4%) in the gap."], "doubts": ["Some of these results are doubtful; see the notes after them."], "thickness_at_the_crystal's_density_nm": 1.42, "r²SCAN+rVV10_phase": "Of the 81 bonds that its middle has as cut, it has broken 0, and it has made 1 new. As vectors they lie 0.12 Å from the crystal's. The coordination there is 6.6. So it keeps its phase.", "energies": {"about": "The film's energy over that of its crystal under the same strain and the gases, for the area of its two faces, so it's their mean. The cell takes up 1 H2O, as free molecules at 0 K.", "surface_energy_J_per_m2": {"r²SCAN+rVV10": 1.348, "r²SCAN": 1.142, "PBEsol": 1.063, "LDA": 1.218, "one-shot HSE06": 1.065, "HSE06": 1.063, "spread_as_percent_of_the_main_value": 21}, "the_compound's_usual_phase": "monoclinic (P2₁/c)", "the_film's_energy_over_that_phase's_crystal_and_the_gases_meV_per_cation": {"r²SCAN+rVV10": 461.0, "r²SCAN": 407.7, "PBEsol": 396.8, "LDA": 449.1, "one-shot HSE06": 404.5, "HSE06": 404.0}, "its_own_crystal's_part_of_that_meV_per_cation": {"r²SCAN+rVV10": 51.0, "r²SCAN": 60.4, "PBEsol": 73.4, "LDA": 78.7, "one-shot HSE06": 80.6, "HSE06": 80.8}, "energy_of_the_change_from_the_bare_film_eV": {"for": "each pair of charges", "r²SCAN+rVV10": -1.117, "r²SCAN": -0.843, "PBEsol": -0.661, "LDA": -1.093, "one-shot HSE06": -0.568, "HSE06": -0.552, "methods_agree_on_the_sign": "yes"}}, "r²SCAN+rVV10_stress": {"about": "The film's stress beyond its crystal's, as the mean of its two faces. It's positive where a face would shrink, and x is along the cell's first axis.", "surface_stress_N_per_m": {"xx": -0.23, "yy": 3.41, "xy": 0.02}, "the_crystal's_own_GPa": {"xx": 5.43, "yy": 4.62, "xy": 0.01}}, "r²SCAN+rVV10_polarisation": {"the_crystal's_bound_charge_by_formal_charges": "0.83 e on each face of the cell (34 μC/cm²), positive on the bottom", "opposite_charge_of_the_moved_ions_e": 1, "cations'_mean_shift_against_the_anions_along_x_y_and_the_normal_A": {"in_the_crystal": [0.0, 0.203, -0.184], "in_the_film's_middle": [0.001, 0.216, -0.205]}, "about_that_shift": "The film's is the crystal's, plus the mean change in each middle cation's offset from the centre of the 8 anions that are its nearest in the unstrained crystal.", "that_shift_in_the_middle_along_the_crystal's_as_percent_of_it": 109}, "levels_eV": {"the_top's_vacuum_over_the_bottom's": {"r²SCAN+rVV10": -1.38, "r²SCAN": -1.42, "PBEsol": -1.23, "LDA": -1.2, "HSE06": -1.57}, "about_the_edges": "Against the vacuum beside each face. The film's own edges are its last filled and first empty levels, wherever in the film they lie. The crystal's edges are those of the bulk, placed by the mean potential at the middle layers' cations, so they leave out surface states and confinement.", "the_film's_own_edges": {"r²SCAN+rVV10": {"top": {"ionisation_energy": 5.57, "electron_affinity": 1.91}, "bottom": {"ionisation_energy": 6.96, "electron_affinity": 3.29}, "gap": 3.66}, "one-shot HSE06": {"top": {"ionisation_energy": 6.32, "electron_affinity": 1.47}, "bottom": {"ionisation_energy": 7.7, "electron_affinity": 2.86}, "gap": 4.85}, "HSE06": {"top": {"ionisation_energy": 6.14, "electron_affinity": 1.52}, "bottom": {"ionisation_energy": 7.71, "electron_affinity": 3.09}, "gap": 4.62}}, "the_crystal's_edges": {"r²SCAN+rVV10": {"top": {"ionisation_energy": 5.93, "electron_affinity": 1.59}, "bottom": {"ionisation_energy": 7.32, "electron_affinity": 2.97}, "gap": 4.34}, "one-shot HSE06": {"top": {"ionisation_energy": 6.68, "electron_affinity": 1.11}, "bottom": {"ionisation_energy": 8.06, "electron_affinity": 2.5}, "gap": 5.57}, "HSE06": {"top": {"ionisation_energy": 6.57, "electron_affinity": 1.11}, "bottom": {"ionisation_energy": 8.15, "electron_affinity": 2.68}, "gap": 5.46}}}, "r²SCAN+rVV10_structure": {"about": "Coordinations are Hoppe's effective ones, with their weighted bond lengths. An anion's charge is Bader's, with its hydrogens'. A face's anions are those down to 1.2 Å under its outer layer of cations.", "space_group_within_0.05_A": "P1", "its_cut_leaves_two_like_faces": false, "the_crystal": {"coordination": 6.7, "bond_A": 2.154, "bader_charge_e": 2.68, "anions": ["4 O on 3 cations at 2.13 Å, -1.33 e", "4 O on 4 cations at 2.21 Å, -1.35 e"]}, "layers_of_cations_from_the_top": {"coordination": [5.2, 6.7, 6.5, 6.6, 6.6, 6.7, 6.5, 5.6], "bond_A": [2.099, 2.162, 2.151, 2.153, 2.156, 2.159, 2.155, 2.098], "bader_charge_e": [2.62, 2.69, 2.67, 2.68, 2.67, 2.67, 2.66, 2.63]}, "spacings_between_them_A": [1.569, 1.879, 1.712, 1.833, 1.699, 1.983, 1.356], "their_changes_from_the_crystal's_percent": [-11.5, 6.0, -3.4, 3.4, -4.1, 11.9, -23.5], "each_face's_anions_and_any_foreign_ones_inside": {"top": ["1 O on 2 cations at 2.07 Å, -1.32 e", "3 O on 3 cations at 2.14 Å, -1.32 e", "1 OH on 2 cations at 2.23 Å, -0.72 e"], "bottom": ["1 O on 2 cations at 2.00 Å, -1.26 e", "3 O on 3 cations at 2.12 Å, -1.30 e", "1 OH on 1 cation at 1.94 Å, -0.64 e"]}, "cell_A": [[5.352, 0.0, 0.0], [0.0, 7.283, 0.0], [0.0, 0.0, 29.7]], "fractional_positions": {"H": "0.9994 0.8990 0.7637; 0.0740 0.8636 0.2363", "O": "0.3975 0.9689 0.7581; 0.2724 0.4933 0.7436; 0.8719 0.8733 0.7415; 0.7334 0.4529 0.7345; 0.1287 0.2079 0.6980; 0.2214 0.7441 0.6828; 0.6371 0.1404 0.6815; 0.7191 0.7167 0.6736; 0.3602 0.4604 0.6395; 0.8594 0.3969 0.6255; 0.2683 0.9983 0.6235; 0.7688 0.9619 0.6130; 0.1280 0.7133 0.5794; 0.6329 0.6435 0.5635; 0.2255 0.2506 0.5633; 0.7282 0.2170 0.5546; 0.3726 0.9612 0.5221; 0.2787 0.5037 0.5031; 0.8687 0.8955 0.5030; 0.7707 0.4683 0.4959; 0.1301 0.2129 0.4630; 0.6237 0.1350 0.4441; 0.2370 0.7599 0.4427; 0.7368 0.7171 0.4336; 0.8505 0.3801 0.3943; 0.3162 0.4708 0.3917; 0.2592 0.0168 0.3815; 0.7578 0.9714 0.3713; 0.6837 0.6183 0.3331; 0.1709 0.7337 0.3323; 0.2563 0.2567 0.3193; 0.7751 0.2424 0.3168; 0.0079 0.9521 0.2569", "Zr": "0.4511 0.2295 0.7340; 0.5094 0.7138 0.7321; 0.0097 0.4878 0.6867; 0.9668 0.9673 0.6737; 0.4590 0.7351 0.6185; 0.5247 0.2275 0.6154; 0.0305 0.9932 0.5594; 0.9669 0.4734 0.5591; 0.4689 0.2374 0.4998; 0.5340 0.7303 0.4953; 0.0356 0.5043 0.4458; 0.9653 0.9848 0.4349; 0.4725 0.7473 0.3767; 0.5309 0.2319 0.3704; 0.0079 0.4739 0.3360; 0.0300 0.0232 0.3199"}}, "notes_on_the_results": {"doubts": ["The bare film leaves this phase, so the energy of the change from it includes that, and is only rough. "]}, "run_times": ["a crystal's r²SCAN+rVV10 relaxation in VASP, with steps from PET-MAD, 11 runs (12 to 24 atoms): 274 to 1,537 s each on 16 vCPUs (AMD EPYC, Intel Xeon).", "a search of the faces with the learned potential PET-MAD, 5 runs (48 to 51 atoms): 377 to 465 s each on 16 vCPUs (AMD EPYC, Intel Xeon).", "a film's r²SCAN+rVV10 relaxation in VASP, with steps from PET-MAD, 11 runs (48 to 51 atoms): 497 to 2,188 s each on 16 vCPUs (AMD EPYC, Intel Xeon).", "relaxations with the learned potential PET-MAD, 4 runs (48 to 51 atoms): 31 to 121 s each on 8 vCPUs (AMD EPYC, Intel Xeon).", "a film's single points in VASP, in r²SCAN+rVV10, r²SCAN, PBEsol and the LDA, with Bader's charges by critic2, 2 runs (48 to 51 atoms): 640 to 886 s each on 16 vCPUs (AMD EPYC).", "a film's one-shot HSE06 single point in VASP, after one in r²SCAN+rVV10, 2 runs (48 to 51 atoms): 744 to 909 s each on 16 vCPUs (AMD EPYC).", "a film's HSE06 single point in VASP, after one in r²SCAN+rVV10, 2 runs (48 to 51 atoms): 5,226 to 6,263 s each on 32 vCPUs (AMD EPYC).", "a crystal's single points in VASP, in r²SCAN+rVV10, r²SCAN, PBEsol and the LDA, with Bader's charges by critic2, 2 runs (12 atoms): 174 to 219 s each on 8 vCPUs (AMD EPYC).", "a crystal's one-shot HSE06 single point in VASP, after one in r²SCAN+rVV10, 4 runs (12 atoms): 171 to 204 s each on 8 vCPUs (AMD EPYC).", "a crystal's HSE06 single point in VASP, after one in r²SCAN+rVV10, 4 runs (12 atoms): 850 to 1,289 s each on 32 vCPUs (AMD EPYC).", "a crystal's single points in VASP, in r²SCAN+rVV10, r²SCAN, PBEsol and the LDA, with Bader's charges by critic2, 2 runs (12 atoms): 179 to 240 s each on 16 vCPUs (AMD EPYC).", "a crystal's r²SCAN+rVV10 relaxation in VASP, with steps from PET-MAD, 2 runs (12 atoms): 330 to 446 s each on 8 vCPUs (Intel Xeon).", "a molecule's r²SCAN+rVV10 relaxation in VASP, and its single points in the other functionals (3 atoms): 457 s on 16 vCPUs (AMD EPYC)."]}